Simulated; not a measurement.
{"formula": "TiPN3", "space_group": "P-1", "property": "refractive index and optical absorption", "method": {"name": "r²SCAN by independent particles, moved to HSE06's gap, without excitons, local fields, phonons or spin–orbit coupling", "program": "dft", "known_error": "In our tests on 54 crystals with direct gaps over 1.2 eV, it missed the refractive index measured below the gap by 3% on average, while Abbe numbers were about a quarter too high, and absorption near the edge was often only half the measured."}, "notes": ["The onsets share the error of HSE06's gap. In our tests on 150 semiconductors to which it gave 1 to 4 eV, HSE06 missed the measured gap by 0.3 eV on average, and was up to about 1 eV too narrow in ionic ones.", "Coordinates of k are in the reciprocal axes of the conventional cell."], "caution": "The crystal's structure or ground state is in some doubt; see the notes after the results.", "values": {"refractive_index_at_long_wavelengths": 2.82, "electronic_permittivity": 7.96, "refractive_index_at_589_nm": 3.16, "refractive_index_at_589_nm_by_polarisation": {"at 20° from c": 2.83, "at 39° from b": 3.2, "at 32° from a": 3.44}, "birefringence_at_long_wavelengths": 0.37, "birefringence_at_589_nm": 0.608, "abbe_number": null, "onset_of_direct_absorption_at_1_per_μm_eV": 2.32, "onset_above_band_gap_eV": 0.69, "onset_of_direct_absorption_at_10_per_μm_eV": 2.67, "direct_absorption_at_589_nm_per_μm": 0, "efficiency_of_an_ideal_solar_cell_0.5_μm_thick_by_direct_absorption_percent": 10.6}, "structure": {"cell": {"a": 2.851, "b": 5.626, "c": 6.397, "alpha": 100.5, "beta": 102.76, "gamma": 90.84}, "sites": [["Ti", "2i", 0.187, 0.3067, 0.3182], ["P", "2i", 0.4204, 0.2132, 0.8234], ["N", "2i", 0.0048, 0.7469, 0.0305], ["N", "2i", 0.3463, 0.4125, 0.6608], ["N", "2i", 0.3568, 0.9314, 0.6971]], "relaxed_in": "r²SCAN", "starting_structure": "a calculated one from the Alexandria database"}, "ground_state": {"method": "r²SCAN", "program": "dft", "energy_above_hull_meV_per_atom": 109, "magnetic_order": "none"}, "notes_on_the_results": {"notes": ["Every transition is moved up by 0.85 eV, which makes the least direct gap 2.17 eV, as in HSE06. The band gap in HSE06 is 1.64 eV, and without phonons nothing is absorbed between the two.", "The transition across r²SCAN's least direct gap, at the zone-boundary point k = (0.5, 0, 0), is forbidden or nearly so: its Kane energy 2|p|²/m is under 0.01 eV. The first transition at that point whose mean Kane energy is 1 eV or more lies 1.31 eV higher.", "Some polarisation reaches 1 per μm at 2.26 eV, and at 2.58 eV all of them do, a spread of 0.32 eV. The first polarisation lies at 32° from b and the last nearly perpendicular to the ab plane, 89° apart.", "Up to 9 eV, the mean ε₂, smoothed by 0.1 eV, has peaks of 9.0 at 4.1 eV, 7.2 at 7.0 eV and 7.0 at 7.9 eV.", "The mean index rises by 0.4852 from 656 to 486 nm, for an Abbe number of 4.5, which doesn't count, since the crystal absorbs at or near those wavelengths.", "Sunlight (AM1.5G) offers 24.5 mA/cm² above the band gap of 1.64 eV, of which a film 500 nm thick on a mirror, with no reflection at its front, absorbs 8.8 by direct transitions. With only the radiative loss of a perfect absorber with that gap, a film's efficiency would be 10.6%. With so indirect a gap a real film also absorbs with a phonon's help, as silicon does, and could be far more efficient.", "The remaining notes are on the crystal's structure and ground state.", "The crystal lies 109 meV per atom above another structure of this formula, one from our own calculations in space group C2/c.", "At its size, the gap in r²SCAN is typically 20 to 40% too narrow, by our tests, and can be under half the real one."]}, "run_times": {"this_property": ["HSE06 single point with band energies (10 atoms, 180 k-points, bands at 6 k-points): 23 s on 16 vCPUs (Intel Xeon).", "r²SCAN single point with independent-particle optics (10 atoms, 350 k-points, 175-point k-mesh for the optics, 67 bands, k·p interpolation between the k-points): 24 s on 16 vCPUs (Intel Xeon).", "r²SCAN single point with independent-particle optics (10 atoms, 350 k-points, 1 k-point for the optics, 23 empty bands): 12 s on 16 vCPUs (Intel Xeon).", "Together these used 16 vCPU-minutes."]}}